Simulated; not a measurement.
{"formula": "K4U3NbO12", "space_group": "Im-3m", "property": "electric field gradients and quadrupole couplings", "method": {"name": "r²SCAN+U (U = 1 eV on uranium)", "program": "dft", "known_error": "In our tests on 74 crystals, none a known magnet or with a U, 83 quadrupole couplings lay typically 10% from the measured ones, but small ones can be far off, and in four salts with nearly degenerate d orbitals Fe's Mössbauer splittings were mostly 1.6 to 3 times too large."}, "notes": ["The gradients are for atoms at rest. Vzz is the tensor's principal value of largest size. A coupling is the size of eQVzz/h, for the isotope's tabulated quadrupole moment Q (Stone, IAEA, INDC(NDS)-0833, 2021). A site's number counts its element's sites in the structure's order.", "Spin–orbit coupling is left out, which can move the gradients at and beside U. In our tests it moved some heavy elements' by next to nothing, and Bi's in Bi₂Se₃ by over half.", "The gradients are those of the magnetic state, whose order, uneven filling of the orbitals or slight distortion can give a site a gradient or an asymmetry that the structure's symmetry forbids. Where it makes a site's atoms differ, the largest is given. An NQR line leaves out the hyperfine field of that order, which would split it.", "The remaining notes are on the crystal's structure and ground state.", "The ground state's moments on uranium are the spins alone, without the orbital moments that spin–orbit coupling brings. The real moments on uranium, and their order, may be quite different, or they may vanish.", "In our tests on UO₂, CeO₂ and CeF₃, the gap in r²SCAN+U was about 1 to 3 eV too narrow (against the measured gaps in Chen and Kaltsoyannis, J. Phys. Chem. C 126, 11426, 2022; Lukens et al., Chemical Science, 2023; and Itoh et al., Journal of Luminescence, 2009).", "With spin–orbit coupling a gap in r²SCAN+U is usually too narrow, so it needn't be nearer the real one than the gap without.", "r²SCAN+U can choose the wrong magnetic order, or give one to a crystal that really has none."], "caution": "The crystal's structure or ground state is in some doubt; see the notes after the results.", "structure": {"cell": {"a": 8.464}, "sites": [["K", "8c", 0.25, 0.25, 0.25], ["U", "6b", 0, 0.5, 0.5], ["Nb", "2a", 0, 0, 0], ["O", "12d", 0.25, 0, 0.5], ["O", "12e", 0.2391, 0, 0]], "relaxed_in": "r²SCAN+U (U = 1 eV on uranium)", "starting_structure": "a calculated one from the Alexandria database"}, "values": {"sites": {"K": {"Vzz_1e21_V_per_m2": -0.96, "asymmetry": 0.0, "Vzz_axis": "along ⟨111⟩", "isotope": "39K", "quadrupole_coupling_size_MHz": 1.4, "highest_NQR_line_MHz": 0.699}, "U": {"Vzz_1e21_V_per_m2": null}, "Nb": {"Vzz_1e21_V_per_m2": 0.0}, "O1": {"Vzz_1e21_V_per_m2": 1.37, "asymmetry": 0.0, "isotope": "17O", "quadrupole_coupling_size_MHz": 0.845, "highest_NQR_line_MHz": 0.254}, "O2": {"Vzz_1e21_V_per_m2": 1.67, "asymmetry": 0.0, "isotope": "17O", "quadrupole_coupling_size_MHz": 1.03, "highest_NQR_line_MHz": 0.31}}}, "ground_state": {"method": "r²SCAN+U", "program": "dft", "energy_above_hull_meV_per_atom": 22, "magnetic_order": "antiferromagnetic"}, "notes_on_the_results": {"notes": ["In 10²¹ V/m², Vzz comes out as +6.68 (asymmetry 0.00) at U. That isn't given as a value, since the f shell may be partly filled, and this calculation can't be relied on for which of its orbitals are filled.", "Among the atoms of K, Vzz lies along 4 different directions.", "The remaining notes are on the crystal's structure and ground state.", "The electrons with a U may settle in several states, and this is the lowest that a search found in this cell.", "The ground state's band edges weren't searched for again with spin–orbit coupling, so its gap with that may be too wide."]}, "run_times": {"this_property": ["r²SCAN+U single point with electric field gradients (40 atoms, 108 k-points, spin-polarised): 48 s on 16 vCPUs (Intel Xeon)."]}}